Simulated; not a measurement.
{"formula": "Mg5Si2O8F2", "space_group": "P2_1/c", "property": "quasiparticle band gap", "method": {"name": "G₀W₀ from r²SCAN, without phonons or spin–orbit coupling", "program": "dft", "known_error": "In our tests on 11 crystals to which it gave over 7 eV, G₀W₀ from r²SCAN missed the measured band gap by 0.45 eV on average and by up to 0.9, and was too wide in all five oxides and too narrow in three of four fluorides."}, "notes": ["Excitons absorb light below this gap: by some tens of meV in a covalent semiconductor, by up to several tenths of an eV in an oxide, and by 1 to 4 eV where molecular ions or separate groups, such as NO₂⁻ or VO₄³⁻, hold them.", "The DFT code gives the quasiparticle levels, and our own scripts extrapolate them in plane waves and k-points and interpolate them onto a denser mesh of k-points.", "Coordinates of k are in the reciprocal axes of the conventional cell."], "caution": "Some of these results are doubtful; see the notes after them.", "values": {"band_gap_eV": 8.91, "gap_type": "direct, or nearly so", "valence_top_at": "Γ", "conduction_bottom_at": "Γ", "least_direct_gap_eV": 8.91, "numerical_error_eV": 0.1, "quasiparticle_weight_at_valence_top": 0.82, "quasiparticle_weight_at_conduction_bottom": 0.87, "gap_between_the_same_states_in_r²SCAN_eV": 5.97, "gap_between_the_same_states_with_bare_exchange_eV": 15.7}, "structure": {"cell": {"a": 7.784, "b": 4.726, "c": 10.232, "beta": 109.22}, "sites": [["Mg", "2a", 0, 0, 0], ["Mg", "4e", 0.1983, 0.0077, 0.3282], ["Mg", "4e", 0.4202, 0.0077, 0.1128], ["Si", "4e", 0.2041, 0.5768, 0.1443], ["O", "4e", 0.026, 0.725, 0.1678], ["O", "4e", 0.2066, 0.2353, 0.1453], ["O", "4e", 0.2079, 0.7218, 0.9991], ["O", "4e", 0.3762, 0.731, 0.2604], ["F", "4e", 0.3944, 0.2235, 0.9399]], "relaxed_in": "r²SCAN", "starting_structure": "a measured one from the Crystallography Open Database"}, "ground_state": {"method": "r²SCAN", "program": "dft", "energy_above_hull_meV_per_atom": 0, "band_gap_eV": 5.97, "magnetic_order": "none"}, "notes_on_the_results": {"notes": ["Those differ slightly, which adds to the error of any difference between the runs, and can by itself fail a check.", "Other k-points, in another valley or along a flat band, lie so near an edge in energy that whether the gap is direct is too close to tell. Taken at face value, the valence band is 0.04 eV lower at the zone-boundary point k = (0.5, 0, 0) than at Γ.", "On 18 k-points, with the screening and the empty bands cut off at 100 eV, G₀W₀'s gap is an unconverged 8.26 eV. Extrapolating the mesh, from 9 and 18 points, changes that by −0.01 eV. Extrapolating the basis, by runs with harder PAW files and cutoffs of up to 260 eV on a coarser mesh, and by a remainder that is fitted to higher cutoffs in small cells, changes it by +0.66 eV. The numerical error is about ±0.10 eV, mostly from the basis.", "Leaving out phonons usually makes so wide a gap wider than the real one, but G₀W₀ itself can fall short here, and the two errors then partly cancel: against measured gaps with the phonons' narrowing removed, G₀W₀ from r²SCAN was 0.3 eV too narrow in MgO and 0.9 in LiF."]}, "run_times": {"this_property": ["G₀W₀@r²SCAN quasiparticle energies with their ground state, 2 runs (34 atoms, 927 bands, 100 eV screening cutoff): 13 s (9 k-points) and 29 s (18 k-points) on 16 vCPUs (AMD EPYC).", "G₀W₀@r²SCAN quasiparticle energies with their ground state (34 atoms, 2 k-points, 927 bands, 100 eV screening cutoff): 32 s on 4 vCPUs (Intel Xeon).", "G₀W₀@r²SCAN quasiparticle energies with their ground state (34 atoms, 2 k-points, 988 bands, 105 eV screening cutoff): 5.9 min on 4 vCPUs (Intel Xeon).", "G₀W₀@r²SCAN quasiparticle energies with their ground state, 2 runs (34 atoms, 2 k-points): 3.6 min (1,830 bands, 165 eV screening cutoff) and 17 min (3,503 bands, 260 eV screening cutoff) on 16 vCPUs (AMD EPYC).", "r²SCAN single point with band energies (34 atoms, 32 k-points, bands at 6 k-points): 7 s on 16 vCPUs (AMD EPYC).", "Together these used 6.1 vCPU-hours."]}}